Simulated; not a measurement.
{"formula": "FrAg3S2", "space_group": "P-3m1", "property": "electric field gradients and quadrupole couplings", "method": {"name": "r²SCAN+rVV10", "program": "dft", "known_error": "In our tests on 74 crystals, 83 quadrupole couplings of various elements lay typically 10% from the measured ones, and within 25% four times in five, though small ones can be far off."}, "notes": ["The gradients are for atoms at rest. Vzz is the tensor's principal value of largest size. A coupling is the size of eQVzz/h, for the isotope's tabulated quadrupole moment Q (Stone, IAEA, INDC(NDS)-0833, 2021).", "We haven't compared a gradient at Fr with measurement, so the known error doesn't cover it.", "The values leave out spin–orbit coupling.", "The remaining notes are on the crystal's structure and ground state.", "Nearly all the compounds of Fr from which the hull is built are copies of like elements' compounds, so a missing competing phase is likelier than usual.", "r²SCAN+rVV10 puts Cu's and Ag's filled d levels too high, so such a compound's gap is typically 0.6 to 1.1 eV too narrow, and can close."], "values": {"sites": {"Fr": {"Vzz_1e21_V_per_m2": 17.0, "asymmetry": 0.0}, "Ag": {"Vzz_1e21_V_per_m2": -20.3, "asymmetry": 0.08}, "S": {"Vzz_1e21_V_per_m2": 4.09, "asymmetry": 0.0, "Vzz_axis": "along c", "isotope": "33S", "quadrupole_coupling_size_MHz": 6.87, "highest_NQR_line_MHz": 3.43}}}, "structure": {"cell": {"a": 5.943, "c": 5.878}, "sites": [["Fr", "1a", 0, 0, 0], ["Ag", "3f", 0.5, 0, 0.5], ["S", "2d", "1/3", "2/3", 0.2197]], "relaxed_in": "r²SCAN+rVV10", "starting_structure": "a guess, made by putting other elements into another crystal's structure, with its cell estimated from like compounds, by learned potentials and a fit to DFT's volumes"}, "ground_state": {"method": "r²SCAN+rVV10", "program": "dft", "energy_above_hull_meV_per_atom": 19, "magnetic_order": "none"}, "notes_on_the_results": {"notes": ["By Löwdin's projections, S's p orbital along the axis of Vzz holds 1.58 electrons, and the two across it 1.68 each on average. These counts move charge from anions to cations, so they compare only between sites with like neighbours, and to about 0.03 electron. In our tests an imbalance of under 0.2 electron followed the gradient poorly.", "The remaining notes are on the crystal's structure and ground state.", "The crystal lies 19 meV per atom above another structure of this formula, one built by analogy with a form of CsAg₃S₂, in space group C2/m."]}, "run_times": {"this_property": ["r²SCAN+rVV10 single point with electric field gradients (6 atoms, 336 k-points): 22 s on 4 vCPUs (Intel Xeon).", "r²SCAN+rVV10 single point (6 atoms, 336 k-points): 30 s on 4 vCPUs (Intel Xeon).", "Together these used 3.5 vCPU-minutes."]}}